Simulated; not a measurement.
{"material": "amorphous Hf₀.₆La₀.₄O₁.₃₁N₀.₃₃ on GaN", "family": "amorphous insulators on GaN and silicon carbide", "design": {"channel": "GaN", "host": "Hf", "guest": "La", "share": 0.4, "nitrogen": 0.2}, "what": "band alignment of amorphous Hf₀.₆La₀.₄O₁.₃₁N₀.₃₃ on GaN(0001)", "method": "The line-up is the mean of 10 stacks in r²SCAN, and the insulator's edges are the median of 6 vibrating cells in dielectric-dependent PBE0. All were quenched with the learned potential PET-MAD. The channel's edges are HSE06's, with spin–orbit coupling. The code is our DFT code, but for the channel's lattice and spin–orbit shift and the permittivity, which are VASP's. The interfaces are abrupt, with no interlayer. A stack has a gap if r²SCAN gives it over 0.3 eV at its one k-point. The others are averaged in, and the barriers are unsound if they are the majority. The optical permittivity is from r²SCAN in VASP.", "check_against_measurements": {"summary": "Barriers for holes were compared with 18 photoemission values from three groups, mostly of simple oxides on GaN. A change of insulator within one group's values was 0.63 eV off, against 1.03 eV for predicting no change, but among the metal oxides alone it was hardly better than predicting no change. Barriers for electrons failed the same check (1.6 eV off, no better than no change), and oxynitrides, the interface's own dipole and the other properties are unchecked.", "properties": {"barrier for holes": {"bar": "missed, with an error in a change of 0.63 eV, where 0.5 was allowed and predicting no change gives 1.03", "least_change_taken_as_resolved": "0.65 eV"}}, "failed": {"barrier for electrons": "an error in a change of 1.63 eV, against a bar of 0.50 and 1.60 for predicting no change"}}, "known_limit": "Against 12 measured cases on GaN and SiC, ten of this method's conduction edges were within about 0.8 eV, as often high as low. MgO's was about 3 eV too low, and that of an oxide of Al and Ti 1.5 eV too high. So a change in the barrier for electrons between insulators was no better than predicting none.", "caveats": ["By our own rule, a cell is partly crystallised if its cations' strongest Bragg peak is over half a perfect crystal's. Glassy ones have 0.15 to 0.4 of it, and some lie between.", "The hybrid's gaps of these glasses can miss those of real films by about 2 eV either way. Silica's is 9.9 eV against a measured 8.9 (Afanas'ev and Stesmans, 2000), and MgO's barriers on GaN are 2.3 eV for holes and 0.1 for electrons, against a measured 1.2 and 2.8 (Supardan and colleagues, 2019)."], "against_photoemission": "This very pair wasn't compared. In the check's HfO₂ on GaN, the barrier for holes is 0.31 eV above the median of 2 series of measurements (whose values span 1.3 eV). Nitrogen moves the valence edge, and this design may miss by another amount.", "percent_of_stacks_with_a_gap": 100.0, "channel_gap_ev": 3.154, "values": {"electron_barrier_ev": 1.459, "hole_barrier_ev": -0.199, "insulator_gap_ev": 4.414, "density_g_cm3": 7.93, "optical_permittivity": 4.691}, "standard_errors_of_sampling": {"electron_barrier_ev": 0.106, "hole_barrier_ev": 0.116, "insulator_gap_ev": 0.043, "density_g_cm3": 0.078, "optical_permittivity": 0.055}, "partly_crystallised_but_counted_with_the_rest": {"stacks": "0 of 10", "cells_of_the_glass": "0 of 6"}, "definitions": "The barrier for holes is the channel's valence edge less the insulator's, and that for electrons is the insulator's conduction edge less the channel's. By our own rule, the glass's valence edge passes over one filled level for every 20 anions, which in oxides usually puts it 0.2 to 0.7 eV under the highest, and with nitrogen can put it further. Its conduction edge passes over up to as many empty levels that are spread over fewer than ten atoms.", "run_times": ["r²SCAN and HSE06 on the channel's crystal in our DFT code (4 atoms): 11 s on 16 vCPUs (Intel Xeon).", "melt, quench and vibrations of the glass with PET-MAD, 6 runs (100 atoms): 1,857 to 4,046 s each on 4 vCPUs (AMD EPYC).", "r²SCAN relaxation of the glass in our DFT code, 6 runs (100 atoms): 203 to 809 s each on 16 vCPUs (Intel Xeon).", "levels of the glass in our DFT code, once with HSE06 and twice with dielectric-dependent PBE0, 6 runs (100 atoms): 715 to 841 s each on 16 vCPUs (Intel Xeon).", "melt and quench of the insulator on the channel with PET-MAD, 10 runs (282 atoms): 498 to 2,034 s each on 16 vCPUs (AMD EPYC, Intel Xeon).", "r²SCAN relaxation of the stack in our DFT code, 10 runs (372 atoms): 534 to 1,043 s each on 16 vCPUs (AMD EPYC, Intel Xeon)."]}